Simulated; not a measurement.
{"formula": "Sc2Au2Zn15", "space_group": "R-3m", "property": "Bader charges", "method": {"name": "r²SCAN, with Bader's analysis of the density", "program": "our DFT code", "known_error": "In our tests on over 100 crystals, our DFT code's and VASP's mean charges of an element differed by 0.01 e in the median, and by about 0.3 e at most, in perchlorates, where our DFT code's match a calculation with all the electrons."}, "notes": ["Sites are numbered by element in the order of the structure's list, and are given only where an element's atoms differ by 0.05 e or more.", "A Bader charge is not an oxidation state: in a salt it's usually smaller, and in an alloy it also counts how the atoms share the space.", "Our own script averages the atoms' charges, and gives any maximum of the density on a bond between two like atoms of a non-metal or metalloid to those atoms.", "Electrons between the atoms, as in an electride, count as an atom's unless the density has a maximum there.", "The values leave out spin–orbit coupling."], "values": {"mean_charges_e": {"Sc": 1.56, "Au": -0.88, "Zn": -0.09}, "charges_of_unlike_sites_e": {"Zn1": 0.08, "Zn2": -0.13, "Zn3": -0.14}, "mean_basin_volumes_Å3": {"Sc": 12.7, "Au": 21.6, "Zn": 14.8}}, "structure": {"cell": {"a": 8.827, "c": 12.904}, "sites": [["Sc", "6c", 0, 0, 0.3404], ["Au", "6c", 0, 0, 0.1126], ["Zn", "9d", 0.5, 0, 0.5], ["Zn", "18f", 0.3018, 0, 0], ["Zn", "18h", 0.1599, 0.8401, 0.486]], "relaxed_in": "r²SCAN", "starting_structure": "a calculated one from the Alexandria database"}, "ground_state": {"method": "r²SCAN", "program": "our DFT code", "energy_above_hull_meV_per_atom": 11, "magnetic_order": "none"}, "run_times": {"this_property": ["Our DFT code, r²SCAN single point with Bader charges (19 atoms, 400 k-points): 13 s on 16 vCPUs (AMD EPYC)."]}}